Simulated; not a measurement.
{"what": "The least recoil energy that knocks Ni off a surface, as in sputtering and in the ion step of plasma atomic layer etching", "surface": "bare Ni(100)", "kick": "It's given to the Ni atom, 50° from the outward normal, towards one azimuth that was drawn at random from those with no atom straight ahead.", "series": "Other records change the material, its ending, the modifier, its coverage, the kicked atoms or the angle.", "method": "Born–Oppenheimer molecular dynamics in plane-wave PAW DFT, with r²SCAN in VASP, a cutoff of 400 eV and no dipole correction. It has a shifted 2×2 mesh, Gaussian smearing of 0.2 eV, whose free energy it follows, and the PAW file Ni.", "search": "The kicked atoms are given one common velocity, and the rest start still, at 0 K. Velocity Verlet moves them on VASP's forces, with no thermostat and a time step that keeps each move under about 0.1 Å. As bonds stretch, the electrons are solved again from spin-polarised starts, and a lower state is taken. A trial near the threshold then goes back to about where that state became the lower. The energy that it still gains is added to the outward motion of the kicked atoms and their ligands. A trial ends once the leading atom has turned back, or has come clear, with whatever it carries, by 2.5 Å more than the covalent radii's sum and at least 4 Å, or by 0.8 Å less once it's over the whole slab and pulled by under 0.2 eV/Å. One that does neither in 1.6 ps or 700 steps, or that nears the slab's next image, counts as not leaving. One that is clear counts as leaving if it has energy to spare. That is its kinetic energy along the normal, less the binding that remains and the numerical drift of the total energy, of which a hot molecule, or one with atoms that weren't kicked, is charged only its rise's share. The binding comes from the slab and the fragment calculated apart, each neutral and as it stands. Kicks are tried until one that takes it off and one that doesn't lie within 6%. That assumes that a stronger kick never does less, which can fail where the atom runs into others or can take them with it.", "limits": "This is one site and one direction, and counts only the first flight. What leaves is taken to be neutral, and the electrons stay in their lowest state that was found. Their total spin is free to change, which a real flight may be too quick for, and would then cost more. There are no vibrations, which would spread the threshold, and no spin–orbit coupling, which would lower it for a heavy open-shell atom. It isn't the ion energy at which sputtering begins, since an ion passes on only part of its energy, and that has to be turned outwards.", "check_against_measurements": "Three thresholds in r²SCAN were checked against electron-beam damage. A threshold's largest part is the energy to free an atom, which was checked by 24 elements' cohesive energies, without zero-point or spin–orbit terms. In r²SCAN those are a mean of 0.36 eV (6%) off, and the differences between elements 0.51 eV (25%), of which 94% have the right sign. The three thresholds meet the marks that were set beforehand, but those differences miss theirs, of 20%, so a comparison between elemental solids is rough. Ni's own cohesive energy is 4.64 eV, 4.4% over the measured one (Kittel, 2005).", "slab": "Ni₈₀, over 96 Å². The slab was cut from the bulk crystal, with 5 atomic layers. The lowest 2 are held at the bulk's places. Its lattice is r²SCAN+rVV10's, from our DFT code. Its free atoms were relaxed in r²SCAN in VASP, to a largest force of 0.03 eV/Å. The relaxation was local, and in this one cell, so it can miss a reconstruction of the real face.", "threshold_in_r²SCAN": {"no_threshold": "The search was stopped unfinished, for want of computing time. A kick of 10.35 eV took the Ni off, as Ni. The threshold may be much lower."}, "the_kicked_atoms": {"about": "In r²SCAN, before the kick. Bonds are judged by distance, up to 1.25 times the covalent radii's sum, but none is counted between a compound's cations, and only one for an H on a non-metal. Bader's charges scatter by about 0.1 e between like atoms.", "kicked_mass_Da": 58.7, "depth_of_the_Ni_under_the_highest_atom_Å": 0.0, "bonds_to_the_rest_Å": {"Ni–Ni": [2.41, 2.41, 2.41, 2.41, 2.45, 2.45, 2.45, 2.45]}, "in_the_way": "Going straight, a kicked Ni would pass 1.87 Å from Ni 67. They're 2.45 Å apart at rest, and their covalent radii sum to 2.48. So it probably has to squeeze past, and the threshold may not be a measure of its bonds alone.", "Bader_charges_e": {"the_kicked_Ni": -0.01, "mean_of_the_atoms_that_hold_it": {"Ni": 0.0}}, "the_slab's_moment_μB": 56.4}, "frozen_removal_energy": {"about": "The energy to take the kicked atoms far away with every atom frozen, theirs and the slab's, as single points on the r²SCAN structure. The slab and the free atoms are each neutral, and each the lowest that a few starting spins led to. The other methods start from r²SCAN's electronic states, and only rVV10 has long-range dispersion. Nothing relaxes, so it's more than a desorption energy.", "eV": {"r²SCAN": 5.19, "r²SCAN+rVV10": 5.46, "PBEsol": 6.21, "RPBE": 4.58}, "the_methods": "agree that it costs energy", "spread_eV": 1.64, "spread_%_of_r²SCAN's": 31.5, "moments_in_r²SCAN_μB": {"free Ni": 2, "the slab that is left": 56.13}, "note": "The slab that is left has 49.2 μB in PBEsol and 49.3 μB in RPBE."}, "trials_in_r²SCAN": [{"kick_eV": 10.35, "outcome": "Ni leaves", "after_fs": 195, "steps_calculated": 97, "highest_rise_Å": 4.53, "kinetic_energy_along_the_normal_eV": 0.31, "binding_that_remains_eV": 0.17, "spare_eV": 0.4, "drift_of_the_total_energy_%_of_the_kick": -2.5}, {"kick_eV": 11.77, "outcome": "Ni leaves", "after_fs": 152, "steps_calculated": 86, "highest_rise_Å": 4.54, "kinetic_energy_along_the_normal_eV": 1.05, "binding_that_remains_eV": 0.17, "spare_eV": 1.1, "drift_of_the_total_energy_%_of_the_kick": -1.9}], "the_slowest_flight_that_left": {"about": "In r²SCAN, after the kick of 10.35 eV. The rise, the kinetic energy and the pull are along the normal, for the centre of mass of the kicked atoms with any ligands that hung on them, less any that have broken away. Their moment is that within the PAW spheres, which hold only part of it.", "columns": ["fs", "rise_Å", "kinetic_energy_eV", "the_cell's_potential_energy_eV", "pull_back_eV_per_Å", "moment_μB"], "rows": [[13.9, 0.51, 4.0, 1.03, 0.26, 0.96], [27.32, 1.0, 4.21, 1.7, -0.65, 0.97], [41.15, 1.52, 4.12, 1.89, 1.08, 1.09], [55.38, 2.02, 3.38, 2.66, 1.76, 1.24], [72.22, 2.54, 2.44, 3.36, 1.88, 1.37], [92.21, 3.05, 1.54, 4.14, 1.58, 1.48], [115.79, 3.51, 0.92, 4.81, 1.02, 1.58], [149.94, 4.02, 0.51, 5.31, 0.65, 1.59], [192.64, 4.51, 0.31, 5.39, 0.24, 1.57]], "hardest_pull_eV_per_Å": 1.9, "at_a_rise_of_Å": 2.48, "as_Ni_comes_clear": {"angle_from_the_normal_deg": 74, "kinetic_energy_of_its_sideways_motion_eV": 3.96, "kinetic_energy_of_the_slab_eV": 0.43, "largest_move_of_an_atom_of_the_slab_Å": 0.23}}, "tests_of_the_method": {"The frozen removal energy in r²SCAN on a shifted 4×4 mesh": {"eV": 5.22, "difference_eV": 0.03, "difference_%": 0.6}}, "structure": {"about": "In Å, with atoms counted from 0.", "cell": [[9.801, 0.0, 0.0], [0.0, 9.801, 0.0], [0.0, 0.0, 20.9]], "symbols": ["Ni", "Ni", "Ni", "Ni", "Ni", "Ni", "Ni", "Ni", "Ni", "Ni", "Ni", "Ni", "Ni", "Ni", "Ni", "Ni", "Ni", "Ni", "Ni", "Ni", "Ni", "Ni", "Ni", "Ni", "Ni", "Ni", "Ni", "Ni", "Ni", "Ni", "Ni", "Ni", "Ni", "Ni", "Ni", "Ni", "Ni", "Ni", "Ni", "Ni", "Ni", "Ni", "Ni", "Ni", "Ni", "Ni", "Ni", "Ni", "Ni", "Ni", "Ni", "Ni", "Ni", "Ni", "Ni", "Ni", "Ni", "Ni", "Ni", "Ni", "Ni", "Ni", "Ni", "Ni", "Ni", "Ni", "Ni", "Ni", "Ni", "Ni", "Ni", "Ni", "Ni", "Ni", "Ni", "Ni", "Ni", "Ni", "Ni", "Ni"], "positions": [[1.225, 1.225, 2.0], [1.225, 3.675, 2.0], [1.225, 6.126, 2.0], [1.225, 8.576, 2.0], [3.675, 1.225, 2.0], [3.675, 3.675, 2.0], [3.675, 6.126, 2.0], [3.675, 8.576, 2.0], [6.126, 1.225, 2.0], [6.126, 3.675, 2.0], [6.126, 6.126, 2.0], [6.126, 8.576, 2.0], [8.576, 1.225, 2.0], [8.576, 3.675, 2.0], [8.576, 6.126, 2.0], [8.576, 8.576, 2.0], [2.45, 2.45, 3.733], [2.45, 4.901, 3.733], [2.45, 7.351, 3.733], [2.45, 0.0, 3.733], [4.901, 2.45, 3.733], [4.901, 4.901, 3.733], [4.901, 7.351, 3.733], [4.901, 0.0, 3.733], [7.351, 2.45, 3.733], [7.351, 4.901, 3.733], [7.351, 7.351, 3.733], [7.351, 0.0, 3.733], [0.0, 2.45, 3.733], [0.0, 4.901, 3.733], [0.0, 7.351, 3.733], [0.0, 0.0, 3.733], [3.675, 3.676, 5.476], [3.675, 6.126, 5.476], [3.675, 8.576, 5.476], [3.675, 1.225, 5.476], [6.126, 3.675, 5.476], [6.126, 6.126, 5.476], [6.126, 8.576, 5.476], [6.126, 1.225, 5.476], [8.576, 3.676, 5.476], [8.576, 6.126, 5.476], [8.576, 8.576, 5.476], [8.576, 1.225, 5.476], [1.225, 3.675, 5.476], [1.225, 6.126, 5.476], [1.225, 8.576, 5.476], [1.225, 1.225, 5.476], [4.9, 4.901, 7.23], [4.901, 7.351, 7.228], [4.901, 0.0, 7.23], [4.9, 2.45, 7.228], [7.351, 4.901, 7.228], [7.351, 7.351, 7.227], [7.351, 0.0, 7.228], [7.351, 2.45, 7.227], [0.0, 4.901, 7.23], [0.0, 7.351, 7.228], [0.0, 0.0, 7.23], [0.0, 2.45, 7.228], [2.45, 4.901, 7.228], [2.45, 7.351, 7.227], [2.45, 0.0, 7.228], [2.45, 2.45, 7.227], [6.126, 6.126, 8.905], [6.126, 8.575, 8.906], [6.126, 1.226, 8.905], [6.126, 3.675, 8.905], [8.575, 6.126, 8.905], [8.576, 8.575, 8.905], [8.575, 1.226, 8.906], [8.576, 3.675, 8.905], [1.226, 6.126, 8.905], [1.226, 8.575, 8.906], [1.226, 1.226, 8.905], [1.226, 3.675, 8.905], [3.675, 6.126, 8.906], [3.675, 8.576, 8.905], [3.675, 1.226, 8.906], [3.675, 3.675, 8.905]], "held_atoms": [0, 1, 2, 3, 4, 5, 6, 7, 8, 9, 10, 11, 12, 13, 14, 15, 16, 17, 18, 19, 20, 21, 22, 23, 24, 25, 26, 27, 28, 29, 30, 31], "kicked_atoms": [64], "direction_of_the_kick": [-0.415, -0.644, 0.643], "moves_of_over_0.2_Å_by_the_end_of_the_trial_at_10.35_eV": {"Ni 48": [-0.01, -0.07, 0.19], "Ni 64": [-4.83, -5.38, 4.53], "Ni 79": [-0.07, -0.09, 0.19]}}, "run_times": ["r²SCAN relaxation in VASP (80 atoms): 1,221 s on 32 vCPUs (AMD EPYC).", "single point in VASP (r²SCAN), 6 runs (79 to 80 atoms): 1,299 to 4,218 s each on 32 vCPUs (AMD EPYC, Intel Xeon).", "single points of a free atom or molecule in VASP, in several spin states (r²SCAN) (1 atoms): 456 s on 16 vCPUs (AMD EPYC).", "a leg of a r²SCAN trajectory in VASP, 18 runs (80 atoms): 4,717 to 10,803 s each on 32 vCPUs (AMD EPYC, Intel Xeon).", "single points in VASP (r²SCAN, r²SCAN+rVV10, PBEsol, RPBE), 2 runs (79 to 80 atoms): 2,567 to 2,675 s each on 32 vCPUs (AMD EPYC, Intel Xeon).", "single points of a free atom or molecule in VASP, in several spin states (r²SCAN, r²SCAN+rVV10, PBEsol, RPBE) (1 atoms): 834 s on 16 vCPUs (AMD EPYC).", "r²SCAN single point in VASP, with Bader's charges by critic2 (80 atoms): 735 s on 32 vCPUs (Intel Xeon)."]}